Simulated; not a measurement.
{"formula": "GeVTe3", "space_group": "P-1", "property": "relaxed structure and formation energy", "method": {"name": "r²SCAN+rVV10", "program": "dft", "known_error": "On layered crystals in our tests, it missed measured formation enthalpies by 0.08 eV per atom and volumes by 1.9% on average. Its competing phases and elements may have used any of our builds. Put on one zero, their energies agreed within 0.13 meV per atom in nine of ten, but about one magnetic run in fifty ended in another state."}, "notes": ["A learned potential took the relaxation's first steps, and DFT finished it. No distortion of lower symmetry was looked for, except any that an order of spins or orbitals brings, so the crystal may be unstable against one.", "The values with spin–orbit coupling rest on a further run, with no atom moved and the spins started along c. All the others leave it out.", "The hull is built from a list of measured and predicted phases of these elements, in the same method. Most of those were relaxed by a learned potential and then loosely by DFT, which in a few left the potential's cell as it was.", "In our tests the cohesive energies of 22 transition metals missed by 0.4 eV per atom on average, and a compound carries its elements' errors in proportion.", "A label such as Te1 counts that element's sites, in the structure's order.", "The formation energy is relative to diamond Ge, bcc V and trigonal Te.", "r²SCAN+rVV10 can give a metal moments that are too large, or that the real one lacks, and can choose the wrong order."], "caution": "Some of these results are doubtful; see the notes after them.", "values": {"formation_energy_eV_per_atom": -0.311, "energy_above_hull_meV_per_atom": 44, "cohesive_energy_eV_per_atom": 3.61, "band_gap_eV": 0.0, "states_at_fermi_level_per_eV_per_atom": 0.09, "unenhanced_sommerfeld_coefficient_mJ_per_K2_per_mol_of_atoms": 0.22, "density_g_per_cm3": 5.97, "volume_Å3_per_atom": 28.19, "magnetic_order": "antiferromagnetic", "kind_of_order_is_decided_in_this_method": false, "net_moment_μB_per_formula_unit": 0.0, "formation_energy_with_spin_orbit_eV_per_atom": -0.306, "band_gap_with_spin_orbit_eV": 0.0, "states_at_fermi_level_with_spin_orbit_per_eV_per_atom": 0.23, "dimensions_of_bonding": 2, "is_polar": false, "nearest_neighbours_Å": {"Ge–Ge": 2.39, "Ge–Te": 2.57, "V–Te": 2.77}, "neighbours": {"Ge": "1 Ge at 2.39 Å and 3 Te (1 at 2.57, 1 at 2.58 and 1 at 2.60 Å) [GeTe₃, with angles of 116°]", "V": "6 Te at 2.77 to 2.84 Å [VTe₆ octahedron, angles 84 to 101°]", "Te1": "1 Ge at 2.57 Å and 2 V at 2.80 and 2.84 Å", "Te2": "1 Ge at 2.60 Å and 2 V at 2.77 and 2.78 Å", "Te3": "1 Ge at 2.58 Å and 2 V at 2.82 and 2.83 Å"}, "shortest_distances_of_other_pairs_Å": {"V–V": 3.78}, "lowest_mixture_of_other_formulas": [{"formula": "VTe2", "space_group": "Pa-3", "share_of_atoms": 0.6, "formation_energy_eV_per_atom": -0.547, "structure_is_by_analogy": true}, {"formula": "GeTe", "space_group": "R-3m", "share_of_atoms": 0.4, "formation_energy_eV_per_atom": -0.069, "structure_is_from": "Alexandria"}], "energy_above_that_mixture_meV_per_atom": 44}, "structure": {"cell": {"a": 6.874, "b": 6.901, "c": 7.894, "alpha": 116.16, "beta": 90.18, "gamma": 119.18}, "sites": [["Ge", "2i", 0.0592, 0.1176, 0.1755], ["V", "2i", 0.3403, 0.6597, 0.0033], ["Te", "2i", 0.0807, 0.5321, 0.2529], ["Te", "2i", 0.2745, 0.189, 0.7381], ["Te", "2i", 0.4509, 0.1668, 0.2498]], "relaxed_in": "r²SCAN+rVV10", "before_relaxation": {"source": "a calculated one from the Alexandria database", "space_group": "P-1", "cell": {"a": 6.864, "b": 6.868, "c": 8.25, "alpha": 114.28, "beta": 90.36, "gamma": 118.98}, "sites": [["Ge", "2i", 0.0587, 0.1129, 0.1667], ["V", "2i", 0.3497, 0.6521, 0.0015], ["Te", "2i", 0.0733, 0.526, 0.2345], ["Te", "2i", 0.2797, 0.1968, 0.7433], ["Te", "2i", 0.4509, 0.152, 0.2351]]}}, "notes_on_the_results": {"notes": ["The states at the Fermi level are averaged over about 0.1 eV. Its bands overlap so little that this average may be what gives it most of them, so they and the Sommerfeld coefficient are only rough.", "Through its 3 Te, Ge shares corners with 6 V. Through its 6 Te, V shares edges with 3 V, and corners with 6 Ge.", "The strongest bonds, judged by their lengths, form layers, and the shortest contact between those is Te–Te at 3.97 Å.", "Another structure of this formula, one built by analogy with a form of CrGeTe₃, in space group R-3, lies 1 meV per atom above the crystal, which counts as a tie, and its volume is about 2% larger.", "The magnetic order is undecided, since the lowest states are too close to rank with confidence.", "Any gap is under 0.05 eV, as the valence and conduction bands touch or nearly do. They are at most 0.03 eV apart.", "With spin–orbit coupling it has no gap, as the valence and conduction bands overlap by at least 0.05 eV.", "Its bands, in r²SCAN+rVV10, touch or overlap only slightly, and that functional can close a real gap."]}, "run_times": {"relaxation_and_ground_state": ["The learned potential PET-OMat, first guess at the structure, which DFT may not use (10 atoms): 11 s on 4 vCPUs (AMD EPYC).", "r²SCAN+rVV10 single point, 31 runs: from 9 s (10 atoms, 180 k-points, light settings) to 67 s (40 atoms, 54 k-points, spin-polarised, light settings) on 16 vCPUs (AMD EPYC), summing to 13 min.", "r²SCAN+rVV10 relaxation, 10 runs (spin-polarised): from 35 s (10 atoms, 168 k-points, 2 steps) to 2.8 min (20 atoms, 80 k-points, 13 steps) on 16 vCPUs (AMD EPYC), summing to 15 min.", "r²SCAN+rVV10 single point with band energies, 3 runs (20 atoms, 192 k-points, spin-polarised): from 78 s (bands at 15 k-points) to 2.5 min (bands at 265 k-points) on 16 vCPUs (AMD EPYC), summing to 5.4 min.", "r²SCAN+rVV10 single point with density of states (20 atoms, 48 k-points, 384-point k-mesh for the density of states, spin-polarised): 5.4 min on 16 vCPUs (AMD EPYC).", "r²SCAN+rVV10+SOC single point with density of states (20 atoms, 48 k-points, 384-point k-mesh for the density of states): 52 min on 16 vCPUs (AMD EPYC).", "r²SCAN+rVV10+SOC single point with band energies (20 atoms, 48 k-points, bands at 13 k-points): 1.9 min on 16 vCPUs (AMD EPYC).", "Together these used 25 vCPU-hours."]}}